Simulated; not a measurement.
{"formula": "Sr2YMnS5", "space_group": "Cmc2_1", "property": "a calculation that gave no result", "of": {"calculation": "the electrons' response", "settings": {"functional": "hse06"}}, "method": {"name": "the electrons' response in HSE06, for the crystal as relaxed in r²SCAN", "program": "dft"}, "notes": ["The remaining notes are on the crystal's structure and ground state.", "r²SCAN can choose the wrong magnetic order, or give one to a crystal that really has none."], "caution": "The crystal's structure or ground state is in some doubt; see the notes after the results.", "structure": {"cell": {"a": 4.057, "b": 17.403, "c": 12.193}, "sites": [["Sr", "4a", 0, 0.1199, 0], ["Sr", "4a", 0, 0.1245, 0.3509], ["Y", "4a", 0, 0.1998, 0.6593], ["Mn", "4a", 0, 0.4468, 0.2518], ["S", "4a", 0, 0.0324, 0.6676], ["S", "4a", 0, 0.3038, 0.0125], ["S", "4a", 0, 0.3185, 0.3159], ["S", "4a", 0, 0.3497, 0.6748], ["S", "4a", 0, 0.4993, 0.9159]], "relaxed_in": "r²SCAN", "starting_structure": "a calculated one from the Alexandria database"}, "ground_state": {"method": "r²SCAN", "program": "dft", "energy_above_hull_meV_per_atom": 60, "magnetic_order": "antiferromagnetic"}, "notes_on_the_results": {"notes": ["It was stopped before it finished.", "The remaining notes are on the crystal's structure and ground state.", "Against the structure on which the magnetic orders were first compared, the lowest one's relaxation strains the crystal by up to 1.3% and shifts atoms by up to 0.14 Å.", "Calculated moments can open a gap as narrow as this crystal's in one that is really a metal, as r²SCAN's do in TaSe₂, though a real gap may also be wider."]}, "run_times": {"this_calculation": ["HSE06 single point (36 atoms, 12 k-points, spin-polarised): 2.8 min on 16 vCPUs (Intel Xeon).", "HSE06 DFPT permittivity and Born charges with their ground state, unfinished (36 atoms, 12 k-points, spin-polarised): 10 h on 32 vCPUs (Intel Xeon).", "Together these used 321 vCPU-hours."]}}